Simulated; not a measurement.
{"material": "Rh(111) on LiF(001) (rock salt structure)", "family": "metal films on oxides and halides", "design": {"metal": "Rh(111)", "substrate": "LiF(001)"}, "interface": "Rh(111) on LiF(001) (rock salt structure)", "metal_structure": "fcc", "model": "A clean film on a clean face, at 0 K. It is strained to a common cell with at least six of its atoms to a layer, and never to a smaller one or a multiple of that, even where the two lattices match, so it usually meets the face at many different sites. The work of adhesion is the work to part them, or twice the metal's surface energy if that is less. The contact angle follows from it by the Young–Dupré equation.", "method": "r²SCAN+rVV10 with PAW at 450 eV, in the DFT code. The learned potential PET-MAD searched for the face's reconstruction and the film's placing, and DFT relaxed the lowest that it found, with the ceramic's lower half held and the film's outer layers rigid. There is no dipole correction. Each material's crystal and surface energy, and an insulator's band edges, were calculated once beforehand, and aren't among this design's timed runs.", "check_against_measurements": {"summary": "The work of adhesion was compared with published wetting, mostly read at second hand (Harding 1970, Ogino 1973, Li 1992, Gladkikh 2015, and others). Nearly all is of liquid drops, whose works were divided by 0.78, the median ratio of the liquids' measured tensions to the calculated surface energies. On 46 pairs, changes were 0.73 J/m² off, against 0.84 for predicting none, but changes of substrate alone were no better than predicting none, and Fe, Co and Ni on silica came out about 1 J/m² too low. So the least change is supported only for a change of metal. A single contact angle, fitted to all pairs, does better, at 0.60. Pairs that reacted in the laboratory were left out, though some are allowed here, such as Ti on MgO. The angle was not scored, and the height and the barrier are unchecked. Three pairs that were found later, on Y₂O₃ and BaTiO₃, were missed by 0.4 to 0.6 J/m², and leave those figures nearly as they are. Only 16 of the listed crystals were compared, so the rest are unchecked, as are films of Sb, Bi and compounds.", "properties": {"work of adhesion": {"bar": "missed, with an error in a change of 0.73 J/m² where at most 0.45 was allowed, and 73% of signs right where 80% were needed", "least_change_taken_as_resolved": "0.8 J/m²"}}, "failed": {"a work of adhesion's change between two substrates": "an error in a change of 0.68 J/m², against a bar of 0.45 and 0.60 for predicting no change"}}, "work_of_adhesion_J_per_m2": 0.45, "work_to_part_J_per_m2": 0.45, "work_to_part_before_sides_relax_J_per_m2": 0.47, "work_to_part_by_PET_MAD_J_per_m2": 0.27, "contact_angle_degrees": 146, "metal_surface_energy_J_per_m2": 2.67, "ceramic_surface_energy_mean_of_both_faces_J_per_m2": 0.54, "first_layer_above_highest_ceramic_atom_angstrom": 2.76, "first_layer_to_nearest_ceramic_atom": {"Rh–F": {"least_angstrom": 2.69, "mean_angstrom": 3.12}, "Rh–Li": {"least_angstrom": 3.01, "mean_angstrom": 3.16}}, "in_the_top_angstrom_of_a_cell_of_the_bare_face": "1 F and 1 Li", "area_angstrom2": 86.8, "film_principal_strains": [0.0488, -0.0484], "angle_as_laid_between_film_shortest_in_plane_bond_and_face_shortest_repeat_degrees": 13.0, "k_mesh": [3, 3, 1], "electron_barrier_with_HSE06_edges_eV": 6.86, "ceramic_HSE06_gap_on_its_mesh_eV": 11.8, "barrier_range_over_the_middle_atoms_eV": 0.1, "barrier_definition": "The bulk's HSE06 conduction edge, lined up on the electrostatic potential at the slab's middle atoms, less the slab's r²SCAN+rVV10 Fermi level. The range is the span of those atoms' line-ups. That span is between single sites of a thin, relaxed slab, and isn't the mean's error. In 173 test designs the innermost atoms alone moved the mean by at most about 0.25 eV.", "bulk_HSE06_and_r2SCAN_edges_seconds_on_16_CPUs": 9, "structure_relaxed_by_PET_MAD": {"cell_angstrom": [[2.81, 8.428, 0.0], [-8.428, 5.619, 0.0], [0.0, 0.0, 28.354]], "elements": ["F", "F", "F", "F", "F", "F", "F", "F", "F", "F", "F", "Li", "Li", "Li", "Li", "Li", "Li", "Li", "Li", "Li", "Li", "Li", "F", "F", "F", "F", "F", "F", "F", "F", "F", "F", "F", "Li", "Li", "Li", "Li", "Li", "Li", "Li", "Li", "Li", "Li", "Li", "F", "F", "F", "F", "F", "F", "F", "F", "F", "F", "F", "Li", "Li", "Li", "Li", "Li", "Li", "Li", "Li", "Li", "Li", "Li", "F", "F", "F", "F", "F", "F", "F", "F", "F", "F", "F", "Li", "Li", "Li", "Li", "Li", "Li", "Li", "Li", "Li", "Li", "Li", "F", "F", "F", "F", "F", "F", "F", "F", "F", "F", "F", "Li", "Li", "Li", "Li", "Li", "Li", "Li", "Li", "Li", "Li", "Li", "Rh", "Rh", "Rh", "Rh", "Rh", "Rh", "Rh", "Rh", "Rh", "Rh", "Rh", "Rh", "Rh", "Rh", "Rh", "Rh", "Rh", "Rh", "Rh", "Rh", "Rh", "Rh", "Rh", "Rh", "Rh", "Rh", "Rh", "Rh", "Rh", "Rh", "Rh", "Rh", "Rh", "Rh", "Rh", "Rh", "Rh", "Rh", "Rh", "Rh", "Rh", "Rh", "Rh", "Rh", "Rh", "Rh", "Rh", "Rh", "Rh", "Rh", "Rh", "Rh", "Rh", "Rh", "Rh", "Rh"], "positions_angstrom": [[-4.215, 7.026, 5.5], [-4.215, 9.835, 5.5], [-4.215, 12.645, 5.5], [-1.405, 4.216, 5.5], [-1.405, 7.026, 5.5], [-1.405, 9.835, 5.5], [-4.215, 4.216, 5.5], [-7.024, 7.026, 5.5], [1.404, 4.216, 5.5], [1.404, 7.026, 5.5], [-1.405, 1.407, 5.5], [-5.619, 5.622, 5.559], [-5.619, 8.431, 5.559], [-5.619, 11.241, 5.559], [-2.809, 2.812, 5.559], [-2.809, 5.622, 5.559], [-2.809, 8.431, 5.559], [-2.809, 11.241, 5.559], [0.0, 0.003, 5.559], [0.0, 2.812, 5.559], [0.0, 5.622, 5.559], [0.0, 8.431, 5.559], [-5.619, 5.621, 7.512], [-5.619, 8.43, 7.512], [-5.619, 11.24, 7.512], [-2.809, 2.812, 7.512], [-2.809, 5.621, 7.512], [-2.809, 8.43, 7.512], [-2.809, 11.24, 7.512], [0.0, 0.002, 7.512], [0.0, 2.812, 7.512], [0.0, 5.621, 7.512], [0.0, 8.43, 7.512], [-4.214, 7.026, 7.5], [-4.214, 9.835, 7.5], [-4.214, 12.645, 7.5], [-1.404, 4.216, 7.5], [-1.404, 7.026, 7.5], [-1.404, 9.835, 7.5], [-4.214, 4.216, 7.5], [-7.023, 7.026, 7.5], [1.405, 4.216, 7.5], [1.405, 7.026, 7.5], [-1.404, 1.407, 7.5], [-4.214, 7.024, 9.497], [-4.214, 9.833, 9.497], [-4.214, 12.643, 9.497], [-1.405, 4.214, 9.497], [-1.405, 7.024, 9.497], [-1.405, 9.833, 9.497], [-4.214, 4.214, 9.497], [-7.024, 7.024, 9.497], [1.405, 4.214, 9.497], [1.405, 7.024, 9.497], [-1.405, 1.405, 9.497], [-5.619, 5.619, 9.497], [-5.619, 8.428, 9.497], [-5.619, 11.238, 9.497], [-2.81, 2.81, 9.497], [-2.81, 5.619, 9.497], [-2.81, 8.428, 9.497], [-2.81, 11.238, 9.497], [0.0, 0.0, 9.497], [-0.0, 2.81, 9.497], [-0.0, 5.619, 9.497], [0.0, 8.428, 9.497], [-5.621, 5.629, 11.529], [-5.634, 8.433, 11.544], [-5.638, 11.234, 11.537], [-2.799, 2.811, 11.523], [-2.802, 5.62, 11.528], [-2.812, 8.428, 11.522], [-2.812, 11.242, 11.52], [2.813, 8.434, 11.533], [0.017, 2.816, 11.551], [0.007, 5.614, 11.546], [0.002, 8.423, 11.526], [-4.213, 7.022, 11.489], [-4.217, 9.835, 11.491], [-4.213, 12.642, 11.491], [-1.408, 4.217, 11.488], [-1.414, 7.027, 11.482], [-1.412, 9.838, 11.486], [-4.214, 4.214, 11.488], [-7.019, 7.024, 11.475], [1.402, 4.214, 11.467], [1.399, 7.025, 11.482], [-1.406, 1.408, 11.491], [-4.208, 7.016, 13.537], [-4.225, 9.834, 13.518], [-4.213, 12.647, 13.52], [-1.399, 4.229, 13.563], [-1.419, 7.045, 13.553], [-1.411, 9.842, 13.518], [-4.205, 4.209, 13.524], [-7.003, 7.024, 13.614], [-7.027, 9.83, 13.673], [1.39, 7.021, 13.569], [-1.397, 1.409, 13.533], [-5.603, 5.613, 13.487], [-5.603, 8.423, 13.503], [-5.627, 11.25, 13.487], [-2.802, 2.794, 13.473], [-2.805, 5.615, 13.496], [-2.819, 8.441, 13.479], [-2.815, 11.248, 13.485], [2.814, 8.436, 13.477], [0.009, 2.812, 13.508], [-0.02, 5.634, 13.499], [-0.014, 8.426, 13.47], [0.114, 9.279, 16.382], [-0.495, 11.886, 16.378], [-3.102, 12.879, 16.369], [2.746, 8.241, 16.417], [1.539, 13.463, 16.343], [-1.084, 14.491, 16.36], [-3.717, 15.503, 16.302], [2.135, 10.85, 16.388], [0.941, 16.075, 16.343], [-1.669, 17.093, 16.367], [4.128, 12.502, 16.269], [-2.476, 10.258, 16.376], [-2.26, 19.687, 16.399], [3.534, 15.108, 16.331], [1.175, 8.142, 18.522], [0.567, 10.761, 18.521], [-2.03, 11.748, 18.519], [-4.627, 12.736, 18.533], [2.607, 12.33, 18.495], [-0.029, 13.363, 18.508], [-2.643, 14.37, 18.499], [3.199, 9.73, 18.523], [2.008, 14.929, 18.49], [-0.619, 15.954, 18.504], [-3.244, 16.972, 18.48], [1.396, 17.546, 18.514], [-1.215, 18.552, 18.521], [4.589, 13.956, 18.498], [2.25, 6.987, 20.666], [1.648, 9.596, 20.666], [-0.961, 10.599, 20.666], [-3.57, 11.603, 20.666], [3.654, 11.201, 20.666], [1.045, 12.205, 20.666], [-1.563, 13.208, 20.666], [-4.172, 14.211, 20.666], [3.052, 13.81, 20.666], [0.443, 14.814, 20.666], [-2.165, 15.817, 20.666], [2.45, 16.419, 20.666], [-0.159, 17.422, 20.666], [-2.768, 18.426, 20.666], [0.109, 9.395, 22.854], [-0.493, 12.004, 22.854], [-3.102, 13.007, 22.854], [2.718, 8.392, 22.854], [1.514, 13.61, 22.854], [-1.095, 14.613, 22.854], [-3.704, 15.616, 22.854], [2.116, 11.001, 22.854], [0.912, 16.218, 22.854], [-1.697, 17.222, 22.854], [4.122, 12.606, 22.854], [-2.5, 10.399, 22.854], [-2.299, 19.83, 22.854], [3.52, 15.215, 22.854]]}, "structure_relaxed_by_DFT": {"cell_angstrom": [[2.81, 8.428, 0.0], [-8.428, 5.619, 0.0], [0.0, 0.0, 28.354]], "elements": ["F", "F", "F", "F", "F", "F", "F", "F", "F", "F", "F", "Li", "Li", "Li", "Li", "Li", "Li", "Li", "Li", "Li", "Li", "Li", "F", "F", "F", "F", "F", "F", "F", "F", "F", "F", "F", "Li", "Li", "Li", "Li", "Li", "Li", "Li", "Li", "Li", "Li", "Li", "F", "F", "F", "F", "F", "F", "F", "F", "F", "F", "F", "Li", "Li", "Li", "Li", "Li", "Li", "Li", "Li", "Li", "Li", "Li", "F", "F", "F", "F", "F", "F", "F", "F", "F", "F", "F", "Li", "Li", "Li", "Li", "Li", "Li", "Li", "Li", "Li", "Li", "Li", "F", "F", "F", "F", "F", "F", "F", "F", "F", "F", "F", "Li", "Li", "Li", "Li", "Li", "Li", "Li", "Li", "Li", "Li", "Li", "Rh", "Rh", "Rh", "Rh", "Rh", "Rh", "Rh", "Rh", "Rh", "Rh", "Rh", "Rh", "Rh", "Rh", "Rh", "Rh", "Rh", "Rh", "Rh", "Rh", "Rh", "Rh", "Rh", "Rh", "Rh", "Rh", "Rh", "Rh", "Rh", "Rh", "Rh", "Rh", "Rh", "Rh", "Rh", "Rh", "Rh", "Rh", "Rh", "Rh", "Rh", "Rh", "Rh", "Rh", "Rh", "Rh", "Rh", "Rh", "Rh", "Rh", "Rh", "Rh", "Rh", "Rh", "Rh", "Rh"], "positions_angstrom": [[-4.215, 7.026, 5.5], [-4.215, 9.835, 5.5], [-4.215, 12.645, 5.5], [-1.405, 4.216, 5.5], [-1.405, 7.026, 5.5], [-1.405, 9.835, 5.5], [-4.215, 4.216, 5.5], [-7.024, 7.026, 5.5], [1.404, 4.216, 5.5], [1.404, 7.026, 5.5], [-1.405, 1.407, 5.5], [-5.619, 5.622, 5.559], [-5.619, 8.431, 5.559], [-5.619, 11.241, 5.559], [-2.809, 2.812, 5.559], [-2.809, 5.622, 5.559], [-2.809, 8.431, 5.559], [-2.809, 11.241, 5.559], [0.0, 0.003, 5.559], [0.0, 2.812, 5.559], [0.0, 5.622, 5.559], [0.0, 8.431, 5.559], [-5.619, 5.621, 7.512], [-5.619, 8.43, 7.512], [-5.619, 11.24, 7.512], [-2.809, 2.812, 7.512], [-2.809, 5.621, 7.512], [-2.809, 8.43, 7.512], [-2.809, 11.24, 7.512], [0.0, 0.002, 7.512], [0.0, 2.812, 7.512], [0.0, 5.621, 7.512], [0.0, 8.43, 7.512], [-4.214, 7.026, 7.5], [-4.214, 9.835, 7.5], [-4.214, 12.645, 7.5], [-1.404, 4.216, 7.5], [-1.404, 7.026, 7.5], [-1.404, 9.835, 7.5], [-4.214, 4.216, 7.5], [-7.023, 7.026, 7.5], [1.405, 4.216, 7.5], [1.405, 7.026, 7.5], [-1.404, 1.407, 7.5], [-4.214, 7.024, 9.497], [-4.214, 9.833, 9.497], [-4.214, 12.643, 9.497], [-1.405, 4.214, 9.497], [-1.405, 7.024, 9.497], [-1.405, 9.833, 9.497], [-4.214, 4.214, 9.497], [-7.024, 7.024, 9.497], [1.405, 4.214, 9.497], [1.405, 7.024, 9.497], [-1.405, 1.405, 9.497], [-5.619, 5.619, 9.497], [-5.619, 8.428, 9.497], [-5.619, 11.238, 9.497], [-2.81, 2.81, 9.497], [-2.81, 5.619, 9.497], [-2.81, 8.428, 9.497], [-2.81, 11.238, 9.497], [0.0, 0.0, 9.497], [0.0, 2.81, 9.497], [0.0, 5.619, 9.497], [0.0, 8.428, 9.497], [-5.619, 5.623, 11.475], [-5.633, 8.435, 11.491], [-5.635, 11.228, 11.488], [-2.802, 2.808, 11.47], [-2.804, 5.619, 11.472], [-2.815, 8.427, 11.47], [-2.814, 11.238, 11.468], [2.812, 8.429, 11.48], [0.016, 2.816, 11.493], [0.009, 5.608, 11.491], [-0.0, 8.423, 11.474], [-4.211, 7.021, 11.484], [-4.214, 9.83, 11.485], [-4.21, 12.641, 11.481], [-1.405, 4.217, 11.488], [-1.41, 7.026, 11.484], [-1.408, 9.833, 11.478], [-4.21, 4.213, 11.48], [-7.017, 7.021, 11.483], [1.404, 4.212, 11.442], [1.4, 7.022, 11.488], [-1.405, 1.405, 11.481], [-4.208, 7.01, 13.462], [-4.224, 9.825, 13.458], [-4.209, 12.641, 13.453], [-1.398, 4.229, 13.472], [-1.416, 7.037, 13.47], [-1.413, 9.836, 13.448], [-4.203, 4.205, 13.448], [-7.005, 7.02, 13.508], [-7.03, 9.819, 13.631], [1.39, 7.014, 13.477], [-1.401, 1.407, 13.454], [-5.606, 5.613, 13.439], [-5.61, 8.418, 13.461], [-5.618, 11.243, 13.445], [-2.806, 2.798, 13.426], [-2.806, 5.615, 13.436], [-2.815, 8.435, 13.435], [-2.808, 11.242, 13.427], [2.812, 8.429, 13.428], [-0.001, 2.806, 13.454], [-0.013, 5.624, 13.46], [-0.01, 8.423, 13.43], [0.12, 9.288, 16.4], [-0.489, 11.891, 16.399], [-3.09, 12.882, 16.393], [2.752, 8.246, 16.427], [1.538, 13.468, 16.379], [-1.084, 14.496, 16.384], [-3.704, 15.5, 16.355], [2.141, 10.853, 16.408], [0.946, 16.082, 16.379], [-1.667, 17.098, 16.391], [4.132, 12.504, 16.314], [-2.471, 10.267, 16.398], [-2.258, 19.695, 16.42], [3.534, 15.115, 16.374], [1.182, 8.135, 18.552], [0.578, 10.75, 18.554], [-2.026, 11.743, 18.552], [-4.628, 12.739, 18.564], [2.604, 12.335, 18.533], [-0.021, 13.354, 18.544], [-2.632, 14.358, 18.538], [3.198, 9.73, 18.555], [2.001, 14.939, 18.537], [-0.614, 15.953, 18.542], [-3.234, 16.965, 18.521], [1.394, 17.552, 18.548], [-1.213, 18.556, 18.556], [4.598, 13.95, 18.534], [2.246, 6.986, 20.683], [1.644, 9.595, 20.683], [-0.965, 10.598, 20.683], [-3.574, 11.602, 20.683], [3.651, 11.2, 20.683], [1.042, 12.204, 20.683], [-1.567, 13.207, 20.683], [-4.176, 14.21, 20.683], [3.049, 13.809, 20.683], [0.44, 14.812, 20.683], [-2.169, 15.816, 20.683], [2.447, 16.418, 20.683], [-0.162, 17.421, 20.683], [-2.771, 18.425, 20.683], [0.106, 9.394, 22.87], [-0.496, 12.003, 22.87], [-3.105, 13.006, 22.87], [2.714, 8.391, 22.87], [1.51, 13.608, 22.87], [-1.098, 14.612, 22.87], [-3.707, 15.615, 22.87], [2.112, 11.0, 22.87], [0.908, 16.217, 22.87], [-1.7, 17.221, 22.87], [4.119, 12.605, 22.87], [-2.503, 10.398, 22.87], [-2.303, 19.83, 22.87], [3.517, 15.214, 22.87]]}, "run_times": ["search of a film's placings with PET-MAD (166 atoms): 93 s on 16 vCPUs (AMD EPYC).", "r²SCAN+rVV10 relaxation of a slab, 5 runs (56 to 166 atoms): 33 to 309 s each on 16 vCPUs (AMD EPYC, Intel Xeon).", "r²SCAN+rVV10 levels of a slab (166 atoms): 262 s on 16 vCPUs (Intel Xeon)."]}